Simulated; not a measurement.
{"formula": "Sc11Rh4Ga9", "space_group": "Cmmm", "property": "relaxed structure and formation energy", "method": {"name": "r²SCAN", "program": "dft", "known_error": "On alloys and other crystals with few anions or none in our tests, it missed measured formation enthalpies by 0.05 eV per atom and volumes by 1.5% on average. Its competing phases and elements may have used any of our builds. Put on one zero, their energies agreed within 0.13 meV per atom in nine of ten, but about one magnetic run in fifty ended in another state."}, "notes": ["A learned potential took the relaxation's first steps, and DFT finished it. No distortion of lower symmetry was looked for, except any that an order of spins or orbitals brings, so the crystal may be unstable against one.", "The hull is built from a list of measured and predicted phases of these elements, in the same method. Most of those were relaxed by a learned potential and then loosely by DFT, which in a few left the potential's cell as it was.", "In our tests the cohesive energies of 22 transition metals missed by 0.4 eV per atom on average, and a compound carries its elements' errors in proportion.", "The states at the Fermi level are averaged over about 0.1 eV.", "A label such as Sc1 counts that element's sites, in the structure's order.", "The formation energy is relative to hcp Sc (ferromagnetic in r²SCAN, unlike the real metal; the moments lower that metal by about 40 meV per Sc atom), fcc Rh and α-Ga.", "Our list of phases has no other structure of this formula, so none was compared."], "structure": {"cell": {"a": 13.271, "b": 19.906, "c": 3.308}, "sites": [["Sc", "2a", 0, 0, 0], ["Sc", "4g", 0.3049, 0, 0], ["Sc", "4i", 0, 0.1629, 0], ["Sc", "4i", 0, 0.3718, 0], ["Sc", "8p", 0.2382, 0.1723, 0], ["Rh", "8q", 0.1564, 0.3976, 0.5], ["Ga", "2c", 0.5, 0, 0.5], ["Ga", "8q", 0.1033, 0.2648, 0.5], ["Ga", "8q", 0.144, 0.0706, 0.5]], "relaxed_in": "r²SCAN", "before_relaxation": {"source": "a calculated one from the Alexandria database", "space_group": "Cmmm", "cell": {"a": 13.297, "b": 19.936, "c": 3.352}, "sites": [["Sc", "2a", 0, 0, 0], ["Sc", "4g", 0.3037, 0, 0], ["Sc", "4i", 0, 0.1634, 0], ["Sc", "4i", 0, 0.3706, 0], ["Sc", "8p", 0.2386, 0.1722, 0], ["Rh", "8q", 0.1552, 0.3983, 0.5], ["Ga", "2c", 0.5, 0, 0.5], ["Ga", "8q", 0.1049, 0.2639, 0.5], ["Ga", "8q", 0.1426, 0.0715, 0.5]]}}, "values": {"formation_energy_eV_per_atom": -0.801, "energy_above_hull_meV_per_atom": 23, "cohesive_energy_eV_per_atom": 4.62, "band_gap_eV": 0.0, "states_at_fermi_level_per_eV_per_atom": 0.5, "unenhanced_sommerfeld_coefficient_mJ_per_K2_per_mol_of_atoms": 1.17, "density_g_per_cm3": 5.83, "volume_Å3_per_atom": 18.21, "magnetic_order": "none", "dimensions_of_bonding": 3, "is_polar": false, "nearest_neighbours_Å": {"Sc–Rh": 2.57, "Rh–Ga": 2.72, "Sc–Ga": 2.89}, "neighbours": {"Sc1": "8 Ga at 2.89 Å and 4 Sc (2 at 3.24 and 2 at 3.31 Å) [cuboctahedron]", "Sc2": "4 Rh at 2.68 Å, 6 Ga (4 at 3.04 and 2 at 3.07 Å) and 2 Sc at 3.31 Å", "Sc3": "8 Ga (4 at 2.95 and 4 at 3.12 Å) and 5 Sc (2 at 3.17, 1 at 3.24 and 2 at 3.31 Å)", "Sc4": "4 Rh at 2.70 Å, 6 Ga (4 at 3.03 and 2 at 3.04 Å) and 2 Sc at 3.31 Å", "Sc5": "2 Rh at 2.57 Å (80° apart), 6 Ga (2 at 2.90, 2 at 2.95 and 2 at 3.05 Å) and 4 Sc (1 at 3.11, 1 at 3.17 and 2 at 3.31 Å)", "Rh": "6 Sc (2 at 2.57, 2 at 2.68 and 2 at 2.70 Å) and 3 Ga (1 at 2.72, 1 at 2.74 and 1 at 2.91 Å)", "Ga1": "4 Rh at 2.91 Å, 8 Sc (4 at 3.04 and 4 at 3.07 Å) and 2 Ga at 3.31 Å", "Ga2 and Ga3": "1 Rh at 2.72 to 2.74 Å, 3 Ga (1 at 2.74 to 2.81 and 2 at 3.31 Å) and 8 Sc at 2.89 to 3.12 Å [distorted anticuboctahedron]"}, "shortest_distances_of_other_pairs_Å": {"Rh–Rh": 3.31}, "lowest_mixture_of_other_formulas": [{"formula": "ScGa", "space_group": "Cmcm", "share_of_atoms": 0.472, "formation_energy_eV_per_atom": -0.683, "structure_is_from": "the Materials Project"}, {"formula": "ScRh", "space_group": "Pm-3m", "share_of_atoms": 0.278, "formation_energy_eV_per_atom": -1.075, "structure_is_from": "the Materials Project"}, {"formula": "Sc3RhGa5", "space_group": "P-62m", "share_of_atoms": 0.25, "formation_energy_eV_per_atom": -0.812, "structure_is_by_analogy": true}], "energy_above_that_mixture_meV_per_atom": 23}, "notes_on_the_results": {"notes": ["The relaxed crystal is itself among the listed phases, one from Alexandria.", "No lower state came from starting with parallel or opposed spins."]}, "run_times": {"relaxation_and_ground_state": ["The learned potential PET-MAD, first guess at the structure, which DFT may not use (24 atoms): 15 s on 4 vCPUs (AMD EPYC).", "r²SCAN single point (24 atoms, 24 k-points, spin-polarised): 62 s on 4 vCPUs (Intel Xeon).", "r²SCAN single point, 13 runs: from 7 s (24 atoms, 108 k-points, light settings) to 1.7 min (48 atoms, 56 k-points, spin-polarised, light settings) on 16 vCPUs, summing to 7.9 min.", "r²SCAN relaxation (24 atoms, 108 k-points, 5 steps): 50 s on 16 vCPUs (AMD EPYC).", "r²SCAN single point with band energies (24 atoms, 108 k-points, bands at 120 k-points): 66 s on 16 vCPUs (Intel Xeon).", "Together these used 2.7 vCPU-hours."]}}